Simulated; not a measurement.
{"formula": "Hf2ZrSnN", "space_group": "Cmcm", "property": "Bader charges", "method": {"name": "r²SCAN, with Bader's analysis of the density", "program": "our DFT code", "known_error": "In our tests on over 100 crystals, our DFT code's and VASP's mean charges of an element differed by 0.01 e in the median, and by about 0.3 e at most, in perchlorates, where our DFT code's match a calculation with all the electrons."}, "notes": ["A Bader charge is not an oxidation state: in a salt it's usually smaller, and in an alloy it also counts how the atoms share the space.", "Our own script averages the atoms' charges, and gives any maximum of the density on a bond between two like atoms of a non-metal or metalloid to those atoms.", "Electrons between the atoms, as in an electride, count as an atom's unless the density has a maximum there.", "The values leave out spin–orbit coupling."], "structure": {"cell": {"a": 3.406, "b": 11.595, "c": 9.009}, "sites": [["Hf", "8f", 0, 0.3764, 0.0391], ["Zr", "4c", 0, 0.0403, 0.25], ["Sn", "4c", 0, 0.7485, 0.25], ["N", "4a", 0, 0, 0]], "relaxed_in": "r²SCAN", "starting_structure": "a calculated one, made by putting other elements into a structure from the Materials Project or the Crystallography Open Database and relaxing it with the learned potential PET-OMat"}, "values": {"mean_charges_e": {"Hf": 1.24, "Zr": 1.19, "Sn": -1.68, "N": -1.99}, "mean_basin_volumes_Å3": {"Hf": 16.1, "Zr": 16.0, "Sn": 28.4, "N": 12.3}}, "ground_state": {"method": "r²SCAN", "program": "our DFT code", "energy_above_hull_meV_per_atom": 49, "magnetic_order": "none"}, "run_times": {"this_property": ["Our DFT code, r²SCAN single point with Bader charges (10 atoms, 576 k-points): 43 s on 4 vCPUs (AMD EPYC)."]}}